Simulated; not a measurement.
{"step": "SiBr3I* → SiBr2I* + Br*", "face": "C54-TiSi₂(111)", "about": "Part of a network of reactions for the thermal atomic layer deposition of TiSi2 on itself. The slab was cut from the crystal at rev-vdW-DF2's lattice (a = 4.805, b = 8.267, c = 8.541 Å), and is 6.9 Å thick, with its lowest 42% of atoms held and Si outermost. In rev-vdW-DF2 it had the lowest surface energy of 26 endings of 9 low-index faces that aren't polar, each in its smallest cell, at chemical potentials midway between those of the film's equilibria with its two neighbouring solids. In rev-vdW-DF2's tests of this slab with Cl, CO and an adatom, a finer k-mesh than the energies' moved an energy of adsorption by up to 0.01 eV (1.1%), a wider cell (where the site was the same) by 0.006 eV (0.5%), and more held layers by 0.04 eV (3.5%), where the percentages are of those energies' mean size. The film is taken to be this form of the crystal, though it may grow in another, or be amorphous.", "method": "Plane-wave PAW DFT in our DFT code. rev-vdW-DF2 made the structures and vibrations, from starts that learned potentials proposed, and r²SCAN+rVV10, optB88-vdW and RPBE are single points on those structures. optB88-vdW is close kin to rev-vdW-DF2, so their agreement shows little, and RPBE has no dispersion, so it binds large fragments too weakly. A star marks what is adsorbed. Each fragment is alone in its cell on a clean face, where a film that grows is crowded and rough. Energies are electronic, with no zero-point energy unless they say so. The slab is Ti24Si48, with its lowest 30 atoms held, in a cell of 1.36 nm² by 25 Å, with a dipole correction. Its k-mesh is 2×2 shifted for structures and 3×3 for energies, which are extrapolated from a Gaussian smearing of 0.2 eV. Each energy had a search for lower electronic states. rev-vdW-DF2's also tested for a magnet, and the other methods have spin only where it found one. Wavenumbers are with the slab held still, so by the reduced mass the stretch of a bond to one of its atoms is too low, by up to about half where that atom is much the lighter. Reactants and products are each at their lowest found, and apart, from runs that aren't among those timed here. For a metal complex that any cycle doses, a whole silane, H2, O2, O3 and N2O, that is only among the forms in which it lands from the gas. Free molecules and solids were relaxed in rev-vdW-DF2 too, in cells and meshes of their own, and each method has one cutoff for them and the slab. Atoms count as bonded within 1.22 times the sum of their covalent radii plus 0.1 Å, and hollows of different stacking aren't told apart.", "search": "The learned potential PET-MAD began 18 scans and 40 guesses with the bonds half made, and refined the lowest, which it also tried at 24 other places. Another learned potential climbed from 32 copies of the lowest tops. DFT tried 3 of the lowest paths, and a lower one may exist. Moves between sites and conformers are taken to be faster than the step. One calculator jumped between all these structures, which is the likely cause of any warning on its trajectory's energy.", "known_errors": ["Against 15 barriers of small molecules on Ru, Rh, Ir and NiAl, derived from measurements (three are those of functionals that match molecular beams, one of them RPBE), the mean absolute error was 0.41 eV (46% of the mean size) in rev-vdW-DF2, 0.50 (55%) in r²SCAN+rVV10, 0.35 (39%) in optB88-vdW and 0.16 (18%) in RPBE. On average rev-vdW-DF2 put the 7 from the gas 0.56 eV (77%) too low, the 5 splittings on the surface 0.29 eV (31%) too low and the 3 recombinations 0.28 eV (22%) too high. In rev-vdW-DF2, 29 differences between them of over 0.2 eV (0.87 on average) were 58% off, and 86% had the right sign. So rev-vdW-DF2 missed our pass mark (0.2 eV and 25%, with differences under 50% off and 85% right in sign). RPBE met it. Trends between faces are barely tested. No measured case had a halogen, a precursor or a large ligand, or was on Mo or a silicide.", "A random 162 steps were searched again on PET-MAD alone, about three times as hard and from another seed. In rev-vdW-DF2 its top was over 0.1 eV lower (about 14% of a typical barrier) in 24, and that much higher in 11. Only 10 of the lower ones were converged saddles that lead to the products, and those were at most 0.5 eV lower.", "As a test of the program alone, VASP made r²SCAN+rVV10 single points on the same structures for 1099 steps of smaller fragments without spin. Its barriers differed from our DFT code's by a mean 0.004 eV (0.6% of their mean size), and by at most 0.03."], "outcome": "The top is a saddle that was converged on DFT's forces, with a negative curvature along its mode. DFT relaxations from its two sides gave the structures before and after it. Those could stop at 0.05 eV/Å, so either may be a shelf and no true minimum.", "top_above_the_reactants_eV": {"rev-vdW-DF2": 0.32, "r²SCAN+rVV10": 0.42, "optB88-vdW": 0.33, "RPBE": 0.48, "range": "0.16 eV, 41% of their mean size (0.10 eV without RPBE)"}, "top_above_the_free_molecule_eV": {"rev-vdW-DF2": -0.23, "r²SCAN+rVV10": -0.09, "optB88-vdW": -0.3, "RPBE": 0.84, "range": "1.14 eV, 312% of their mean size (0.21 eV without RPBE)", "signs": "differ, but only by RPBE's"}, "reaction_energy_eV": {"rev-vdW-DF2": -1.14, "r²SCAN+rVV10": -1.06, "optB88-vdW": -1.07, "RPBE": -0.78, "range": "0.36 eV, 36% of their mean size (0.08 eV without RPBE)", "signs": "agree"}, "rates": {"about": "By transition-state theory, at kT/h over the highest in free energy of the top and the two sides, with no tunnelling, diffusion or count of equivalent paths. Where two fragments meet, a constant is per site, and is to be multiplied by both coverages. The adsorbate's atoms vibrate harmonically on a rigid slab, with imaginary modes and those under 50 cm⁻¹ raised to that, which understates the entropy of what is loosely bound.", "°C": [200, 300, 400], "forward": {"rev-vdW-DF2_zero_point_change_to_the_top_eV": -0.02, "rev-vdW-DF2_prefactor_over_the_top_at_300_°C_per_s": "2.7e+12", "log10_rate_constant_per_s": {"rev-vdW-DF2": [9.2, 9.8, 10.2], "r²SCAN+rVV10": [8.1, 8.9, 9.4], "optB88-vdW": [9.1, 9.7, 10.1], "RPBE": [7.5, 8.4, 9.0], "range": [1.7, 1.4, 1.2], "range_without_RPBE": [1.1, 0.9, 0.8]}}, "backward": {"rev-vdW-DF2_zero_point_change_to_the_top_eV": 0.0, "rev-vdW-DF2_prefactor_over_the_top_at_300_°C_per_s": "1.7e+12", "log10_rate_constant_per_s": {"rev-vdW-DF2": [-3.3, -0.6, 1.3], "r²SCAN+rVV10": [-3.6, -0.8, 1.1], "optB88-vdW": [-2.7, -0.1, 1.7], "RPBE": [-1.2, 1.1, 2.8], "range": [2.4, 1.9, 1.7], "range_without_RPBE": [0.9, 0.7, 0.6]}}, "from_the_gas": {"about": "Of an ideal gas that is trapped at every collision, and then either leaves or takes this step, on 15 sites a nm².", "collisions_per_site_and_s_at_10_Pa": [4100.0, 3700.0, 3400.0], "log10_chance_per_collision": {"rev-vdW-DF2": [-2.8, -3.0, -3.1], "r²SCAN+rVV10": [-4.2, -4.2, -4.2], "optB88-vdW": [-2.0, -2.3, -2.6], "RPBE": [-14.2, -12.4, -11.2], "range": [12.2, 10.1, 8.6], "range_without_RPBE": [2.2, 1.9, 1.6]}}}, "in_rev-vdW-DF2": {"apart": {"SiBr3I*": "I to 1 Ti", "Br*": "Br to 1 Si and 1 Ti", "SiBr2I*": "Si to 1 Si and 1 Ti; I to 1 Si"}, "along_the_path": {"before": {"eV_against_the_top_on_the_structures_mesh": -0.25, "parting_Br1–Si2_Å": 2.23, "bonded": "no bond to the slab"}, "top": {"eV_against_the_top_on_the_structures_mesh": 0.0, "parting_Br1–Si2_Å": 2.46, "bonded": "Br to 1 Ti"}, "after": {"eV_against_the_top_on_the_structures_mesh": -0.99, "parting_Br1–Si2_Å": 3.84, "bonded": "Br to 1 Si and 1 Ti; Si to 1 Si; Br to 1 Ti"}}, "at_the_top": {"bonds_to_the_slab_Å": {"Br1–Ti(s)": [2.75]}, "own_bonds_Å": {"Br1–Si2": 2.46, "Si2–Br3": 2.26, "Si2–Br4": 2.25, "Si2–I5": 2.5}, "bader_charge_e": -0.34, "bader_charges_e": {"Br1": -0.49, "Si2": 1.74, "Br3": -0.61, "Br4": -0.61, "I5": -0.37}, "work_function_eV": {"clean": 4.68, "with_it": 5.0}, "d_band_centre_of_the_bonded_atoms_when_clean_eV": 1.13, "largest_move_of_a_slab_atom_Å": 0.14, "wavenumbers_cm-1": "55i 11 15 30 38 43 62 74 92 102 131 143 319 369 403", "structure_Å": "Br1 0.00 0.00 1.87; Si2 1.23 1.81 2.98; Br3 3.48 1.78 2.84; Br4 0.84 1.04 5.06; I5 0.22 4.10 3.04; Ti(s) 0.10 0.13 -0.88"}}, "notes": ["SiBr3I* is taken as it lands from the gas, with no full bond from its Si to the slab. A form with one may be much lower, and may be the one in which it lands on another face.", "In RPBE the reactant lies above the free molecule at this structure, so that method's rates here mean little."], "run_times": ["a search for a fragment's poses with the learned potential PET-MAD (77 atoms): 395 s on 16 vCPUs (AMD EPYC).", "a search for a step's saddles with the learned potential PET-MAD (77 atoms): 1,489 s on 16 vCPUs (AMD EPYC).", "rev-vdW-DF2 search for a saddle and its ends in our DFT code, with the learned potential PET-MAD choosing the steps, 2 runs (77 atoms): 333 to 1,615 s each on 16 vCPUs (AMD EPYC, Intel Xeon).", "rev-vdW-DF2 relaxation of a slab in our DFT code (72 atoms): 25 s on 16 vCPUs (AMD EPYC).", "rev-vdW-DF2 single point on a slab in our DFT code, with a search for lower electronic states, 3 runs (72 to 77 atoms): 14 to 272 s each on 16 vCPUs (AMD EPYC).", "r²SCAN+rVV10 single point on a slab in our DFT code, with a search for lower electronic states, 2 runs (72 to 77 atoms): 85 to 303 s each on 16 vCPUs (AMD EPYC, Intel Xeon).", "optB88-vdW single point on a slab in our DFT code, with a search for lower electronic states, 2 runs (72 to 77 atoms): 27 to 41 s each on 16 vCPUs (AMD EPYC).", "RPBE single point on a slab in our DFT code, with a search for lower electronic states, 2 runs (72 to 77 atoms): 19 to 42 s each on 16 vCPUs (AMD EPYC).", "searches for saddles and their ends with a learned potential, and not DFT (77 atoms): 8 s on one shared H100.", "rev-vdW-DF2 force constants of an adsorbate by finite differences in our DFT code (77 atoms): 320 s on 16 vCPUs (AMD EPYC)."]}